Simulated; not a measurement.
{"formula": "C2H18N8O8P2", "space_group": "P-1", "property": "point defect", "of": {"defect": "H vacancy", "site": ["H", "2i", 0.4132, 0.086, 0.6369]}, "method": {"name": "r²SCAN+rVV10 supercell at one k-point, searched from several starting structures in PBEsol, corrected for its size, and set against HSE06's band edges", "program": "VASP 6.6.1, with our DFT code for the band edges and the permittivity, and pydefect 0.10.1 for the correction"}, "notes": ["The remaining notes are on the crystal's structure and ground state.", "The gap in r²SCAN+rVV10 is typically 20 to 30% too narrow, by our tests."], "caution": "Some of these results are doubtful; see the notes after them.", "structure": {"cell": {"a": 6.736, "b": 6.649, "c": 7.363, "alpha": 84.74, "beta": 80.24, "gamma": 81.77}, "sites": [["C", "2i", 0.0567, 0.2425, 0.4457], ["H", "1a", 0, 0, 0], ["H", "1d", 0.5, 0, 0], ["H", "2i", 0.0752, 0.2329, 0.7211], ["H", "2i", 0.0888, 0.2382, 0.1655], ["H", "2i", 0.22, 0.7055, 0.6319], ["H", "2i", 0.221, 0.7159, 0.3945], ["H", "2i", 0.3142, 0.2156, 0.26], ["H", "2i", 0.4119, 0.3314, 0.6163], ["H", "2i", 0.4132, 0.086, 0.6369], ["H", "2i", 0.444, 0.488, 0.8447], ["P", "2i", 0.2874, 0.7487, 0.9995], ["O", "2i", 0.0572, 0.8239, 0.0336], ["O", "2i", 0.3086, 0.5829, 0.8544], ["O", "2i", 0.3624, 0.6537, 0.1741], ["O", "2i", 0.4071, 0.9213, 0.9067], ["N", "2i", 0.1536, 0.2425, 0.5897], ["N", "2i", 0.1608, 0.2318, 0.2765], ["N", "2i", 0.1454, 0.7494, 0.5231], ["N", "2i", 0.3668, 0.2147, 0.5606]], "relaxed_in": "r²SCAN+rVV10", "starting_structure": "a calculated one from the Materials Project"}, "values": {"stable_charges": null, "transition_levels": null, "formation_energy_with_fermi_level_at_valence_band_top_eV": null, "formation_energy_with_fermi_level_in_mid_gap_eV": null}, "ground_state": {"method": "r²SCAN+rVV10", "program": "our DFT code", "energy_above_hull_meV_per_atom": 96, "magnetic_order": "none"}, "notes_on_the_results": {"notes": ["By its imaginary polar vibration the perfect crystal would distort at 0 K, and these numbers are for the undistorted form.", "Charges from +3 to −1 were calculated, in a supercell of 114 atoms whose images lie 9.5 Å apart. There, at one mean-value k-point, away from Γ, VASP relaxed eleven defect structures with PBEsol, and then, with r²SCAN+rVV10, the best at each charge that the defect held. A relaxation stops, often at its first step in the second functional, once it is predicted to gain under 4 meV more in the first or 8 meV in the second, and that gain is counted. One that runs out of steps may have up to 50 meV left. The size correction (after Kumagai and Oba) uses a static permittivity taken as 4 to over 200 by axis. In our DFT code's perturbation theory with r²SCAN a polar vibration is imaginary, at 747i cm⁻¹, so the crystal has no static permittivity of its own, and that vibration is taken as real and very soft. Of two sites it is on the one that is lowest at a charge of +1, by 0.05 eV in PBEsol. Its other charges were started only there, and on another site its levels may differ. Of the ten sites that H has, only three were calculated.", "In our DFT code's perturbation theory with r²SCAN a polar vibration at Γ is imaginary, at 747i cm⁻¹, so the crystal would distort, unless zero-point motion or heat holds it. The numbers below are for its undistorted form, and may include some of that distortion's gain. Any correction for the cell's size uses a stand-in for its permittivity. So they are printed only as calculated, and, whatever is said below, none counts as a value.", "The band edges are HSE06's, by our DFT code, 6.7 eV apart. Aligned by the mean electrostatic potential, HSE06's valence-band top lies 0.67 eV below r²SCAN+rVV10's, and its conduction-band bottom 0.50 eV above r²SCAN+rVV10's, whose gap is 5.56 eV with the supercell's settings. Unless it is said below, a deep level stays put while those edges move, so its depth changes by that edge's shift.", "The defect's levels aren't settled, since at a charge of +3 the whole cell rearranged.", "The study goes on without counting those runs of the defect, so none of the numbers below is settled. That leaves no calculated state at a charge of +3, though one there may be stable. It may lie far lower, so any formation energy below may be far too high, and any charge beyond those that were calculated is a guess. As the Fermi level rises through the gap, the defect's charge goes from +2 to +1, then 0, then −1. (+2/+1) lies 1.27 eV above the valence-band top and 5.46 eV below the conduction-band bottom. (+1/0) lies 1.93 eV above the valence-band top and 4.80 eV below the conduction-band bottom. (0/−1) lies 3.55 eV above the valence-band top and 3.18 eV below the conduction-band bottom.", "At a charge of +1, one H atom nearby moves 1.3 Å, into the empty site (so that the vacancy is then on that atom's site), and then has 1 N at 1.04 Å, while one other H atom moves 0.7 Å, and one H and one O have formed a bond of 1.01 Å. At a charge of 0, with one unpaired electron and 68% of the atoms' spin on one N, one H atom nearby moves 1.0 Å, to lie between two empty sites, and then has 1 N at 1.03 Å, while one other H atom moves 0.6 Å towards the site. At a charge of +2, with one unpaired electron and 80% of the atoms' spin on two N, one H atom nearby moves 1.7 Å, to lie between two empty sites, and then has 1 N at 1.02 Å, while one other H atom moves 1.3 Å towards the site, and one H and one O have formed a bond of 1.02 Å. At a charge of −1, its nearest N (at first 1.02 Å away) moves about 0.25 Å outwards.", "Formation energy, not settled: 0.65 eV with the Fermi level in mid-gap (−2.55 eV at the valence-band top and −2.53 eV at the conduction-band bottom), with a chemical potential, counted from the element at 0 K, of −0.68 eV for H, in equilibrium with elemental C, solid (NH₄)₂HPO₄ from the Materials Project, solid C₃H₃O₃N₃ from the Materials Project and solid (NH₄)₄P₄O₁₂ from the Materials Project. By these energies the crystal can't form from H₂, N₂ and O₂ at 1000 K and 1 bar (−0.71 eV for H, −1.03 eV for N and −1.10 eV for O), so, of the growths that its competing phases allow, the one that needs the least of those gases is taken, whether or not it is the best. Where the energy is below zero, the defect would form until it had moved the Fermi level. These energies put the crystal 91 meV per atom above its competing phases of other formulas, so it is taken as level with them, which narrows the chemical potentials' range or fixes them.", "At a charge of −1 the defect can capture a hole from the valence-band top, which frees 3.55 eV. Its luminescence isn't settled, since its levels aren't, so these numbers are only for information. The atoms then move, by 4.0 amu^½ Å in mass-weighted distance, and give 1.35 eV to phonons, so the emission peaks at 2.20 eV. Of that relaxation, 0.75 eV is the correction for the cell's size, mostly for the ions' polarisation beyond it. The motion and its forces are only those within the cell. By the forces that set off that motion, the phonons' mean energy is 139 meV, and so the Huang–Rhys factor is 9.7. That makes the band 1.02 eV wide at half its height in the cold, and 1.02 eV at 300 K. The two states' parabolas cross 0.90 eV up, which is the classical barrier to capture without light. Any error in HSE06's gap passes into these energies.", "At a charge of +3 at least one starting structure didn't settle, or rearranged the whole cell, and is left out. It didn't settle on every site, so a lower one may have been missed.", "These further numbers aren't settled. A state at a charge of +3 isn't counted, since the whole cell rearranged. If it is counted, then by r²SCAN+rVV10's own states, at +3, +2, +1, 0 and −1, (+3/+2) lies 0.90 eV above the valence-band top.", "At a charge of +1 the vacancy has moved from the site that is named to a neighbouring one, which may be of another kind. Only the nearest neighbours are listed, so longer bonds may be left out."], "on_the_method": {"known_error": "This sort of defect wasn't checked systematically, but donors' levels deeper than 0.1 eV were 0.4 eV from measured ones on average, and anion vacancies' 0.6 eV; formation energies were 0.5 eV off for Schottky and Frenkel pairs, nearly all in halides, and a like calculation of neutral oxygen vacancies was 0.8 eV off."}}, "run_times": {"this_property": ["Our DFT code, r²SCAN single point, 2 runs (38 atoms): 7 s (36 k-points) and 15 s (140 k-points) on 16 vCPUs (AMD EPYC).", "Our DFT code, r²SCAN single point with band energies, 2 runs (38 atoms, 36 k-points): 8 s (bands at 37 k-points) and 17 s (bands at 125 k-points) on 16 vCPUs (AMD EPYC).", "Our DFT code, HSE06 single point with band energies (38 atoms, 3×3×3 k-mesh, bands at 3 k-points): 2.6 min on 16 vCPUs (Intel Xeon).", "Our DFT code, r²SCAN single point with band energies (38 atoms, 64 k-points, bands at 4 k-points): 11 s on 16 vCPUs (Intel Xeon).", "Our DFT code, r²SCAN DFPT Γ-point phonons, permittivity and Born charges with their ground state (38 atoms, 36 k-points, further k-points of its own for the field's response): 81 s on 16 vCPUs (Intel Xeon).", "pydefect, finite-size charge corrections, 17 runs: 6 to 13 s each on 4 vCPUs, summing to 2.6 min.", "Its runs, timed or not, include those on the perfect crystal, and any on an element, but not those behind its hull of competing phases."]}}